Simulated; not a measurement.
{"formula": "Ba3Ce2UN6", "space_group": "C2/m", "property": "plasma frequency and Fermi velocity", "method": {"name": "r²SCAN", "program": "The DFT code and BoltzTraP2 26.3.1", "known_error": "In our tests on 28 metals, its plasma frequencies missed the measured ones by 13% in the median and were mostly too high, most of all in the magnets Fe and FeSn, at 1.7 and 2.6 times the measured."}, "notes": ["BoltzTraP2 interpolated the bands from 706 irreducible k-points. The sums over the Fermi surface are at 300 K, without spin–orbit coupling. The plasma frequency is Drude's, unscreened. All electrons are taken to have one mean free path λ, which isn't calculated. Correlations that make electrons heavier are left out.", "In reality an actinide's 5f bands are much changed by spin–orbit coupling and by correlation, which are left out, so these figures are only a rough guide wherever those bands reach the Fermi level.", "These are the figures of the magnetic order that is given, and can change much with that order.", "Where Ce's 4f states lie at the Fermi level, their correlation can make the real velocity and plasma frequency far lower.", "The remaining notes are on the crystal's structure and ground state.", "r²SCAN leaves the 4f electron of trivalent Ce at the Fermi level, which can make an insulator a metal. A partly filled 4f shell has several states in r²SCAN, and a calculation can end in one that is up to 0.1 eV per atom above the lowest.", "A partly filled 5f shell has several states in r²SCAN, and a calculation can end in one that is up to 0.1 eV per atom above the lowest, with another gap and another ranking of the magnetic orders. In our tests, r²SCAN's volumes for metals with moments on uranium ran from 4% too small to 7% too large. In our tests against measurement, r²SCAN bound U₂N₃ too strongly, by 0.12 to 0.15 eV per atom, though it had UN's formation energy right.", "DFT can miss strong correlation in the 5f bands of uranium, so the real states at the Fermi level may be quite different.", "r²SCAN can give a metal moments that are too large, or that the real one lacks, and can choose the wrong order."], "caution": "The crystal's structure or ground state is in some doubt; see the notes after the results.", "values": {"plasma_frequency_eV": 1.97, "rms_fermi_velocity_1e5_m_per_s": 2.65, "resistivity_times_mean_free_path_1e-16_ohm_m2": 38.9, "lowest_plasma_frequency_eV": 1.35, "highest_plasma_frequency_eV": 2.35, "resistivity_times_mean_free_path_along_best_axis_1e-16_ohm_m2": 29.0, "resistivity_times_mean_free_path_along_worst_axis_1e-16_ohm_m2": 68.4, "spin_polarisation_of_current_percent": -9}, "structure": {"cell": {"a": 6.305, "b": 10.909, "c": 6.695, "beta": 108.24}, "sites": [["Ba", "2a", 0, 0, 0], ["Ba", "4g", 0, 0.3316, 0], ["Ce", "4h", 0, 0.1666, 0.5], ["U", "2d", 0, 0.5, 0.5], ["N", "4i", 0.2478, 0, 0.6849], ["N", "8j", 0.2167, 0.3436, 0.6805]], "relaxed_in": "r²SCAN", "starting_structure": "a calculated one from the Alexandria database"}, "ground_state": {"method": "r²SCAN", "program": "dft", "energy_above_hull_meV_per_atom": 0, "magnetic_order": "ferromagnetic", "kind_of_order_is_decided_in_this_method": false}, "notes_on_the_results": {"notes": ["The plasma frequency is 2.35 eV at 4° from a, 2.08 along b and 1.35 at 4° from the normal to the ab plane, with a root mean square of 1.97.", "The resistivity times λ is 29.0 × 10⁻¹⁶ Ω m² at 2° from a, 35.8 along b and 68.4 at 2° from the normal to the ab plane, with a harmonic mean of 38.9.", "The mean plasma frequency is 1.33 eV for the majority spin and 1.46 eV for the minority spin, which add in squares. In these sums the two spins have 0.27 and 0.12 states per eV and atom, with root-mean-square velocities of 2.15 and 3.54 × 10⁵ m/s. With one relaxation time, the current's spin polarisation is 9%, in favour of the minority spin.", "The remaining notes are on the crystal's structure and ground state.", "The ground state's moments on uranium are the spins alone, without the orbital moments that spin–orbit coupling brings. The real moments on uranium, and their order, may be quite different, and in many such metals they vanish.", "The magnetic order is undecided, since the lowest states are too close to rank with confidence."]}, "run_times": {"this_property": ["r²SCAN single point with band energies, 5 runs (12 atoms, 8×8×8 k-mesh, spin-polarised): from 45 s (bands at 107 k-points) to 1.7 min (bands at 286 k-points) on 16 vCPUs (Intel Xeon), summing to 6.2 min.", "BoltzTraP2, band interpolation and Boltzmann transport, 3 runs (12 atoms, 9 bands): from 3 s (107 irreducible k-points) to 4 s (706 irreducible k-points) on 4 vCPUs (AMD EPYC), summing to 10 s.", "Together these used 99 vCPU-minutes."]}}